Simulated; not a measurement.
{"material": "amorphous SiO₂/largely crystalline HfO₂ with an oxide layer of 75% Ga and 25% C", "family": "dipole layers between amorphous silica and largely crystalline hafnia", "design": {"dopant": "C", "codopant": "Ga", "share": 75}, "added_cations_1e14_per_cm2": {"C": 1.81, "Ga": 5.44}, "method": "Learned potentials made this structure. NEP89 quenched the two films, and PET-MAD relaxed them, and then, with every mass set to 25 u, melted the middle of the stack at 5000 K, held it at 3200 K for 4.5 ps, cooled it to 1400 K in 9 ps and then to 100 K, and relaxed it. r²SCAN at 500 eV (PAW, Γ point, dipole correction) then relaxed it for up to 12 steps, towards 0.12 eV/Å. Atoms tagged 0 stayed where the potentials put them, and those tagged 2 moved as one body. The undoped stacks' and crystalline oxides' values were calculated beforehand in the DFT code, with the same PAW files. A threshold shift is the vacuum step of a blank, which is the same stack with a layer of HfO₂, less this stack's. In trials with C alone, no chain of bonds joined the silica to the hafnia in 12 of 16 cells. The shift of such a cell is that of two separate faces with the oxide between them, and not of a bonded gate stack. About half of the carbon was free CO₂.", "check_against_measurements": "This method missed its check: for six elements, differences between mean shifts were 0.32 V off, where 0.25 was allowed and predicting no change gives 0.44. That supports a large change's direction, and not its size. The other quantities are unchecked. No measured shift was compared for C. No measured shift was compared for Ga.", "limits": "There is no silicon channel, gate metal or fixed charge, and the layer was put at the interface by hand. The potentials have no explicit long-range electrostatics. PET-MAD's energies favour large dipoles more than r²SCAN's do, so it probably exaggerates differences between layers. The slab's free faces can set its gap. The melt's height is fixed by an assumed volume for each oxide, which the added thickness mostly repeats.", "note": "This is one small glass. Its step scatters from glass to glass by 0.6 to 1.2 V, depending on the layer, so only the mean of many is a prediction. A state's shares are as the DFT code divides it among the atoms, and another division would give other shares.", "zero_of_the_shifts": "The blank only adds HfO₂ to HfO₂, which should shift nothing, yet its vacuum step lies 0.26 ± 0.05 V from that of the stack with no layer, for an unknown cause. So the zero of these shifts is unsure by about that much, and those from the blank were mostly more negative than the measured ones.", "threshold_shift_of_all_cells_V": {"mean": 0.051, "standard_error": 0.082, "cells": 126, "mean_from_the_stack_with_no_layer": 0.314}, "r2SCAN": {"vacuum_step_hafnia_less_silica_eV": -1.951, "slab_gap_eV": 4.19, "highest_filled_state_shares": {"O": 0.94, "Si": 0.01, "Hf": 0.03, "C": 0.0, "Ga": 0.02}, "lowest_empty_state_shares": {"O": 0.39, "Si": 0.0, "Hf": 0.6, "C": 0.0, "Ga": 0.01}, "threshold_shift_V": 0.721, "largest_force_left_eV_per_angstrom": 0.098, "dopants": {"C": {"effective_coordination_number": 2.98, "oxygen_bond_angstrom": 1.284, "share_of_its_oxygens_on_Si": 0.0, "share_of_its_oxygens_on_Hf": 0.83}, "Ga": {"effective_coordination_number": 3.61, "oxygen_bond_angstrom": 1.82, "share_of_its_oxygens_on_Si": 0.16, "share_of_its_oxygens_on_Hf": 0.79}}, "Si_O_Si_bridges": 46, "oxygens_on_one_Si": 4, "O_O_bonds": 0}, "structure_from_the_learned_potentials": {"cell_angstrom": [10.5, 10.5, 29.0], "elements": "O Si O O Si Si O O O O O Si O Si O Si O O Si O O O O Si Si O Si O Si O Si O O O Si Si O O Si O O O Si O Si O Si Si Si O O O Si Si O O O Si O O O O O O O Si O O O O O O O O O Hf Hf O O O O O O O O Hf O O O O O O O Hf O O O O O O Hf Hf O O O O Hf O Hf Hf O O O Hf Hf O O O O Hf O O O Hf O Hf O O O Hf Hf Hf O Hf O Hf O Hf Hf Hf Hf O O Hf C O O O O O O O Ga Ga O Ga O O O C Ga O Ga O Ga", "tags": "100000110010011000101101101111001010101110010001001100001110001000001010212211122222122112221212211112211111122111121221112122222222221111221111111111111111111111111", "positions_angstrom": [[8.32, 9.508, 9.663], [5.124, 1.172, 6.258], [5.323, 3.706, 8.596], [8.865, 1.651, 5.961], [7.66, 2.62, 6.48], [10.136, 1.412, 6.931], [8.284, 1.191, 12.997], [3.972, 0.427, 10.398], [8.237, 4.099, 6.227], [4.528, 6.225, 8.602], [2.205, 9.361, 13.084], [8.641, 9.618, 8.088], [7.549, 8.554, 5.236], [4.032, 2.356, 13.377], [3.04, 2.994, 12.269], [0.167, 6.698, 8.622], [8.772, 8.165, 7.386], [3.753, 8.69, 9.063], [2.94, 10.043, 9.494], [9.89, 0.076, 7.809], [9.766, 4.204, 10.181], [5.111, 1.496, 12.557], [0.75, 8.021, 7.826], [9.553, 7.37, 11.54], [1.059, 9.713, 12.013], [2.434, 0.303, 8.122], [7.182, 8.816, 10.603], [8.01, 7.856, 11.595], [2.299, 3.682, 11.005], [3.345, 4.36, 10.004], [5.025, 7.752, 8.647], [9.002, 6.321, 5.418], [6.213, 1.768, 10.285], [10.246, 2.674, 7.96], [9.576, 1.628, 12.166], [6.013, 2.256, 8.793], [0.361, 0.635, 12.423], [3.163, 4.462, 7.199], [10.302, 2.761, 9.614], [1.328, 4.802, 11.668], [6.258, 9.886, 11.393], [3.552, 1.296, 5.878], [1.809, 5.321, 6.896], [3.819, 5.559, 16.9], [9.44, 5.14, 6.446], [1.423, 5.681, 8.449], [2.34, 0.419, 6.512], [10.224, 4.547, 11.724], [8.935, 7.883, 5.777], [7.305, 10.165, 7.363], [1.677, 9.747, 10.49], [9.914, 3.206, 12.605], [4.047, 4.688, 8.591], [1.264, 8.144, 6.277], [5.156, 1.198, 7.896], [0.493, 4.634, 6.176], [6.21, 7.889, 9.718], [5.362, 0.722, 11.18], [9.46, 1.673, 10.505], [9.471, 5.82, 7.923], [0.996, 1.225, 6.106], [10.416, 8.448, 5.373], [9.568, 5.916, 12.282], [2.024, 6.709, 6.03], [6.22, 2.295, 5.768], [6.49, 9.203, 6.315], [7.465, 2.416, 8.084], [5.609, 8.139, 7.171], [10.174, 7.138, 10.062], [2.268, 9.375, 5.989], [1.369, 2.657, 10.126], [5.518, 10.246, 5.58], [4.513, 5.064, 23.714], [0.823, 3.189, 18.282], [6.998, 10.312, 21.946], [8.472, 3.313, 23.333], [9.788, 6.921, 19.569], [0.923, 6.456, 18.124], [5.329, 0.325, 17.731], [1.748, 3.31, 21.947], [4.515, 8.562, 23.71], [6.995, 3.314, 21.95], [9.72, 3.321, 21.746], [4.516, 1.563, 23.711], [8.742, 9.625, 15.056], [5.883, 5.064, 22.241], [4.473, 10.315, 21.753], [8.322, 8.343, 19.969], [3.394, 7.484, 17.966], [1.748, 6.81, 21.95], [2.073, 1.558, 23.761], [9.768, 1.565, 23.699], [8.551, 3.24, 17.982], [0.634, 5.06, 22.232], [2.796, 1.595, 16.787], [7.327, 8.564, 23.762], [2.072, 5.057, 23.762], [0.404, 1.426, 20.092], [5.44, 6.616, 17.949], [5.841, 0.444, 14.815], [4.389, 0.075, 15.971], [0.637, 8.559, 22.23], [4.469, 6.815, 21.755], [8.026, 10.231, 18.084], [8.201, 5.948, 18.965], [10.073, 4.966, 15.91], [9.72, 3.076, 19.622], [2.736, 9.92, 18.789], [5.487, 4.46, 15.885], [0.638, 1.559, 22.229], [7.328, 1.562, 23.76], [0.458, 8.636, 19.939], [7.329, 4.218, 15.44], [7.108, 1.603, 18.1], [4.68, 3.438, 19.569], [2.073, 8.561, 23.761], [5.615, 8.691, 20.061], [6.997, 6.812, 21.951], [1.75, 10.31, 21.944], [9.005, 3.324, 16.004], [2.581, 9.545, 16.088], [8.416, 1.5, 19.77], [9.766, 5.065, 23.706], [1.795, 1.299, 18.514], [9.768, 8.561, 23.702], [8.474, 6.811, 23.334], [4.468, 3.318, 21.756], [9.72, 6.814, 21.745], [7.326, 5.062, 23.764], [3.218, 3.309, 23.34], [8.474, 10.311, 23.331], [5.885, 1.562, 22.239], [9.723, 10.313, 21.745], [3.22, 10.309, 23.337], [3.682, 7.236, 14.414], [6.6, 6.885, 19.596], [3.181, 4.62, 19.374], [1.571, 8.569, 17.715], [3.22, 6.809, 23.34], [5.886, 8.563, 22.239], [4.557, 10.398, 19.6], [9.678, 7.96, 17.508], [0.185, 4.999, 20.1], [9.354, 10.105, 19.669], [4.178, 6.551, 17.613], [5.611, 3.252, 17.7], [10.463, 8.519, 12.186], [7.825, 1.593, 16.172], [0.238, 10.316, 17.837], [5.599, 6.429, 15.138], [0.042, 2.11, 15.382], [3.351, 1.769, 19.605], [1.718, 1.707, 15.309], [10.343, 6.578, 16.425], [5.814, 1.561, 20.003], [7.648, 0.509, 14.581], [5.881, 5.052, 20.164], [4.613, 3.446, 14.432], [1.043, 7.737, 15.747], [4.787, 7.418, 15.067], [2.28, 8.441, 14.599], [3.172, 1.28, 14.299], [1.565, 4.841, 18.747], [5.051, 8.532, 15.628], [9.13, 9.609, 16.755]]}, "structure_after_r2SCAN": {"cell_angstrom": [10.5, 10.5, 29.0], "elements": "O Si O O Si Si O O O O O Si O Si O Si O O Si O O O O Si Si O Si O Si O Si O O O Si Si O O Si O O O Si O Si O Si Si Si O O O Si Si O O O Si O O O O O O O Si O O O O O O O O O Hf Hf O O O O O O O O Hf O O O O O O O Hf O O O O O O Hf Hf O O O O Hf O Hf Hf O O O Hf Hf O O O O Hf O O O Hf O Hf O O O Hf Hf Hf O Hf O Hf O Hf Hf Hf Hf O O Hf C O O O O O O O Ga Ga O Ga O O O C Ga O Ga O Ga", "tags": "100000110010011000101101101111001010101110010001001100001110001000001010212211122222122112221212211112211111122111121221112122222222221111221111111111111111111111111", "positions_angstrom": [[8.34, 9.48, 9.665], [5.124, 1.172, 6.258], [5.323, 3.706, 8.596], [8.865, 1.651, 5.961], [7.66, 2.62, 6.48], [10.136, 1.412, 6.931], [8.382, 1.025, 12.865], [3.984, 0.407, 10.404], [8.237, 4.099, 6.227], [4.528, 6.225, 8.602], [2.308, 9.19, 12.889], [8.641, 9.618, 8.088], [7.549, 8.554, 5.236], [4.081, 2.231, 13.269], [3.072, 2.909, 12.213], [0.167, 6.698, 8.622], [8.772, 8.165, 7.386], [3.753, 8.69, 9.063], [2.951, 10.04, 9.475], [9.89, 0.076, 7.809], [9.792, 4.163, 10.211], [5.254, 1.517, 12.472], [0.75, 8.021, 7.826], [9.564, 7.325, 11.549], [1.104, 9.641, 11.932], [2.434, 0.303, 8.122], [7.205, 8.766, 10.586], [8.019, 7.798, 11.584], [2.33, 3.66, 10.995], [3.354, 4.386, 10.014], [5.025, 7.752, 8.647], [9.002, 6.321, 5.418], [6.275, 1.699, 10.24], [10.246, 2.674, 7.96], [9.678, 1.541, 12.107], [6.013, 2.256, 8.793], [0.496, 0.593, 12.386], [3.163, 4.462, 7.199], [10.347, 2.747, 9.597], [1.349, 4.733, 11.722], [6.278, 9.829, 11.374], [3.552, 1.296, 5.878], [1.809, 5.321, 6.896], [3.901, 5.313, 16.575], [9.44, 5.14, 6.446], [1.423, 5.681, 8.449], [2.34, 0.419, 6.512], [10.243, 4.49, 11.755], [8.935, 7.883, 5.777], [7.305, 10.165, 7.363], [1.653, 9.717, 10.399], [9.919, 3.127, 12.621], [4.047, 4.688, 8.591], [1.264, 8.144, 6.277], [5.156, 1.198, 7.896], [0.493, 4.634, 6.176], [6.227, 7.858, 9.698], [5.413, 0.672, 11.132], [9.553, 1.617, 10.465], [9.471, 5.82, 7.923], [0.996, 1.225, 6.106], [10.416, 8.448, 5.373], [9.606, 5.875, 12.306], [2.024, 6.709, 6.03], [6.22, 2.295, 5.768], [6.49, 9.203, 6.315], [7.465, 2.416, 8.084], [5.609, 8.139, 7.171], [10.181, 7.095, 10.073], [2.268, 9.375, 5.989], [1.416, 2.659, 10.082], [5.518, 10.246, 5.58], [4.757, 4.709, 23.377], [1.077, 2.829, 17.969], [7.241, 9.958, 21.61], [8.716, 2.958, 22.996], [10.016, 6.569, 19.234], [1.155, 6.099, 17.801], [5.55, -0.002, 17.417], [1.992, 2.955, 21.611], [4.759, 8.207, 23.374], [7.238, 2.959, 21.614], [9.964, 2.967, 21.409], [4.76, 1.208, 23.374], [8.879, 9.276, 14.757], [6.126, 4.709, 21.904], [4.717, 9.96, 21.417], [8.56, 7.992, 19.635], [3.652, 7.201, 17.757], [1.992, 6.455, 21.613], [2.317, 1.203, 23.424], [10.011, 1.21, 23.363], [8.792, 2.88, 17.628], [0.878, 4.706, 21.896], [2.987, 1.266, 16.513], [7.571, 8.21, 23.425], [2.316, 4.703, 23.426], [0.63, 1.076, 19.77], [5.637, 6.18, 17.605], [5.957, 0.029, 14.473], [4.556, -0.25, 15.692], [0.881, 8.204, 21.893], [4.713, 6.46, 21.418], [8.254, 9.896, 17.765], [8.433, 5.592, 18.622], [10.245, 4.592, 15.617], [9.959, 2.737, 19.268], [2.968, 9.57, 18.483], [5.696, 4.225, 15.699], [0.882, 1.204, 21.893], [7.572, 1.207, 23.424], [0.697, 8.278, 19.6], [7.477, 3.903, 15.106], [7.336, 1.27, 17.805], [4.906, 3.082, 19.263], [2.317, 8.206, 23.424], [5.857, 8.33, 19.72], [7.24, 6.458, 21.614], [1.994, 9.956, 21.608], [9.151, 2.969, 15.616], [2.715, 9.253, 15.785], [8.661, 1.163, 19.456], [10.01, 4.711, 23.37], [2.034, 0.937, 18.236], [10.012, 8.207, 23.365], [8.717, 6.456, 22.997], [4.712, 2.964, 21.419], [9.964, 6.459, 21.408], [7.57, 4.708, 23.427], [3.462, 2.954, 23.003], [8.718, 9.957, 22.994], [6.129, 1.208, 21.902], [9.967, 9.959, 21.408], [3.464, 9.954, 23.0], [3.932, 7.021, 13.999], [6.826, 6.526, 19.256], [3.421, 4.259, 19.021], [1.787, 8.217, 17.413], [3.464, 6.454, 23.003], [6.13, 8.209, 21.902], [4.792, 10.038, 19.269], [9.911, 7.604, 17.168], [0.43, 4.652, 19.767], [9.586, 9.766, 19.336], [4.35, 6.234, 17.321], [5.84, 2.947, 17.431], [10.461, 8.503, 12.161], [7.92, 1.272, 15.865], [0.456, 9.96, 17.534], [5.78, 6.144, 14.832], [0.172, 1.674, 15.165], [3.594, 1.404, 19.31], [1.85, 1.3, 15.066], [10.585, 6.2, 16.108], [6.058, 1.202, 19.686], [7.756, 0.155, 14.336], [6.122, 4.7, 19.841], [4.618, 3.246, 14.403], [1.32, 7.322, 15.449], [4.976, 7.134, 14.764], [2.475, 8.126, 14.294], [3.303, 1.002, 14.04], [1.806, 4.487, 18.398], [5.184, 8.199, 15.44], [9.343, 9.249, 16.435]]}, "run_times": ["melt and quench of 2 cells with the learned potential PET-MAD, 64 runs (165 atoms): 2,053 to 5,381 s each on 4 vCPUs (AMD EPYC, Intel Xeon).", "r²SCAN relaxation, 126 runs (165 atoms): 139 to 1,157 s each on 16 vCPUs (AMD EPYC, Intel Xeon).", "HSE06 single point, 4 runs (165 atoms): 400 to 751 s each on 16 vCPUs (AMD EPYC, Intel Xeon)."]}